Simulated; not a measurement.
{"fragment": "O3", "formula": "O3", "covered_by": "C2H5*, 8 in the cell, or 5.9 a nm²", "face": "Ru(10-15)", "about": "Part of a network of reactions for the thermal atomic layer deposition of Ru on itself. The slab was cut from the crystal at rev-vdW-DF2's lattice (a = 2.711, c = 4.276 Å), and is 7.2 Å thick, with its lowest 50% of atoms held. It has narrow (0001) terraces, between steps of both close-packed sorts. In rev-vdW-DF2's tests of this slab with Cl, CO and an adatom, a finer k-mesh than the energies' moved an energy of adsorption by up to 0.01 eV (0.6%), a wider cell (where the site was the same) by 0.01 eV (0.6%), and more held layers by 0.13 eV (7.0%), where the percentages are of those energies' mean size.", "method": "Plane-wave PAW DFT in our DFT code. rev-vdW-DF2 made the structures and vibrations, from starts that learned potentials proposed, and r²SCAN+rVV10, optB88-vdW and RPBE are single points on those structures. optB88-vdW is close kin to rev-vdW-DF2, so their agreement shows little. RPBE has no dispersion, so it binds large fragments too weakly, to the slab and to each other. A star marks what is adsorbed. Energies are electronic, with no zero-point energy unless they say so. PET-MAD ran with D3 dispersion. The slab is Ru80, with its lowest 40 atoms held, in a cell of 1.35 nm² by 25 Å, with a dipole correction. Its k-mesh is 2×2 shifted for structures and 3×3 for energies, which are extrapolated from a Gaussian smearing of 0.2 eV. Each energy had a search for lower electronic states. rev-vdW-DF2's also tested for a magnet, and the other methods have spin only where it found one. In a bond or a structure the slab's atoms are marked (s) and the layer's (l), and z is from the slab's highest atom under the layer alone. Atoms count as bonded within 1.22 times the sum of their covalent radii plus 0.1 Å, and hollows of different stacking aren't told apart. Wavenumbers are with the slab held still, so by the reduced mass the stretch of a bond to one of its atoms is too low, by up to about half where that atom is much the lighter. The layer is held still too, so the stretch of a heavy atom's bond to one of its light atoms can be several times too low. The layer's copies are spectators, and whatever the equation names is added to them. Every structure has that same count, which stay whole on the slab but are arranged anew, and its energy is taken against the layer alone, as its own search arranged it, which needn't be the lowest way. What is added can squeeze the spectators into the rest of a small cell, which can cost more than on a wide face at this coverage. Only a metal atom that is added, bare or in a complex, may bond to spectators, and not if one of its ligands is their like. Any other bond to one counts as another species, and so as another step. Whether such a layer would form, or last at a process's temperature, isn't tested here.", "the_layer_alone_in_rev-vdW-DF2": {"copies_by_their_bonds": {"C to 2 Ru; H to 1 Ru": 3, "C to 1 Ru": 2, "C to 3 Ru; H to 1 Ru (×2)": 1, "C to 2 Ru": 1, "C to 3 Ru": 1}}, "known_errors": ["Against 9 binding energies of H, O and small molecules on Ru, Rh and Ir, derived from measurements, the mean absolute error was 0.33 eV (29% of the mean size) in rev-vdW-DF2, 0.49 (43%) in r²SCAN+rVV10, 0.33 (29%) in optB88-vdW and 0.29 (25%) in RPBE. In rev-vdW-DF2, all of them were too strong. RPBE's error is mostly that of NH₃ and two alkanes, which it binds too weakly or not at all. In rev-vdW-DF2, 7 differences between them of over 0.2 eV (0.61 on average) were 25% off, and 100% had the right sign. So rev-vdW-DF2 missed our pass mark (0.2 eV and 25%, with differences under 50% off and 85% right in sign). Trends between faces are barely tested. No measured case had a halogen, a precursor or a large ligand, or was on Mo or a compound.", "That check is of clean faces. Among spectators only two values were checked, water's binding among O on Ru and CO's barrier to burning among O on Rh (with 0.44 of a layer, against the measured 0.5), and the mean absolute error was 0.18 eV (20% of the mean size) in rev-vdW-DF2, 0.33 (37%) in r²SCAN+rVV10, 0.18 (21%) in optB88-vdW and 0.27 (30%) in RPBE. These are too few for a pass.", "A lower arrangement may exist. A fragment that is no step's reactant has seldom had such a start.", "Of 161 random states and tops on covered faces, a search twice as long from another seed found one lower by over 0.1 eV for 29 (18%), by 1.12 eV at most, and only a higher one for 25. It found one for 1 of the 2 that had none.", "In 14 random cases with no spin in the narrower cells, VASP's r²SCAN+rVV10 gave the saddles' heights over their two ends within 0.008 eV of this program's on average (1.0% of their mean size), and 0.04 eV at worst."], "search": "The learned potential PET-MAD relaxed 56 starts, and then 80 changes to the lowest. The starts brought the free molecule down onto the layer or into a hole in it, or took its poses from the clean face, so a lower form may lie behind a barrier. Some were set aside, as it broke up (34 starts). Another learned potential relaxed the lowest again. DFT relaxed 7 of the proposed structures.", "reaction": "O3(g) → O3*", "its_energy_eV": {"covered": {"rev-vdW-DF2": -0.85, "r²SCAN+rVV10": -1.08, "optB88-vdW": -0.92, "RPBE": -0.15, "range": "0.93 eV, 124% of their mean size (0.23 eV without RPBE)", "signs": "agree"}, "clean": {"rev-vdW-DF2": -4.0, "r²SCAN+rVV10": -4.37, "optB88-vdW": -4.08, "RPBE": -3.33}}, "entrance": "PET-MAD pressed the molecule through the layer onto the slab and lifted it off in several ways, and DFT relaxed only the highest point of the lowest one or two, with the height of its centre held and springs that keep its bonds from stretching far, which can raise it. A point whose layer then moved by over 0.8 Å is passed over, so the easiest way in may be lower. It lay 6.4 Å from the slab, and at -0.43 eV against the free molecule in rev-vdW-DF2. So no clear barrier over the gas was seen, but the potential may hide one further in. The layer moved by up to 0.8 Å in that relaxation, so a point further in may lie higher.", "in_rev-vdW-DF2": {"bonded": "it lies clear of the slab", "bonded_on_the_clean_face": "O to 1 Ru (×2)", "bonds_to_the_slab_Å": "none, and the nearest contact is 4.68 Å", "own_bonds_Å": {"O1–O2": 1.33, "O2–O3": 1.32}, "bader_charge_e": -0.55, "bader_charges_e": {"O1": -0.33, "O2": 0.11, "O3": -0.33}, "work_function_eV": {"the_layer_alone": 3.86, "with_it": 4.76}, "moment_of_the_cell_μB": 0.58, "wavenumbers_cm-1": "43 55 67 79 98 138 639 893 1011", "to_the_nearest_spectators_Å": ["O1–H(l) 2.26", "O1–H(l) 2.29", "O3–H(l) 2.31"], "structure_Å": "O1 0.00 0.00 3.82; O2 -0.11 -1.06 4.60; O3 0.06 -2.23 4.00; H(l) -0.90 1.46 2.34; H(l) -1.18 -0.75 2.01; H(l) 1.58 -3.31 2.64"}, "notes": ["O3* is bound differently on the clean face (O to 1 Ru (×2)), so the two faces' values are of unlike states."], "doubts": ["Some of these results are doubtful; see the notes after them."], "notes_on_the_results": {"doubts": ["O3* has no bond to the surface, but a Bader charge of -0.55 e in rev-vdW-DF2. The energy of such a transfer of charge depends on the cell's area, and these functionals tend to overstate it.", "In rev-vdW-DF2 5 of 7 starts of O3* didn't stay as they were. The lowest of those became 3 O*, 7.27 eV below the given state, which may be short-lived.", "On PET-MAD 34 of 56 starts of O3* broke up, so it may split where it reaches the slab, as most of those starts put it in a ready hole in the layer. Its state is only the lowest that stayed whole.", "In rev-vdW-DF2 1 of 2 starts of O3* on the clean face didn't stay as they were. The lowest of those became O2* + O*, 2.28 eV below the given state, which may be short-lived.", "On PET-MAD 47 of 48 starts of O3* on the clean face broke up, so it may split as it lands. Its state is only the lowest that stayed whole."]}, "run_times": ["a search for a fragment's layers with the learned potential PET-MAD (178 atoms): 8,970 s on 16 vCPUs (AMD EPYC).", "anneals by molecular dynamics, and relaxations with a learned potential, and not DFT (136 atoms): 132 s on one shared H100.", "relaxations with a learned potential, and not DFT, 2 runs (136 to 139 atoms): 3 s each on one shared H100.", "rev-vdW-DF2 relaxation of a slab in our DFT code, 13 runs (136 to 139 atoms): 249 to 1,543 s each on 16 vCPUs (AMD EPYC, Intel Xeon).", "rev-vdW-DF2 single point on a slab in our DFT code, with a search for lower electronic states, 6 runs (136 to 139 atoms): 41 to 3,759 s each on 16 vCPUs (AMD EPYC, Intel Xeon).", "a search for a fragment's poses with the learned potential PET-MAD (83 atoms): 465 s on 16 vCPUs (AMD EPYC).", "a search for a fragment's poses among spectators with the learned potential PET-MAD (139 atoms): 2,205 s on 16 vCPUs (Intel Xeon).", "r²SCAN+rVV10 single point on a slab in our DFT code, with a search for lower electronic states, 2 runs (136 atoms): 219 to 409 s each on 16 vCPUs (AMD EPYC).", "optB88-vdW single point on a slab in our DFT code, with a search for lower electronic states, 2 runs (136 atoms): 66 to 246 s each on 16 vCPUs (AMD EPYC, Intel Xeon).", "RPBE single point on a slab in our DFT code, with a search for lower electronic states, 2 runs (136 atoms): 96 to 235 s each on 16 vCPUs (AMD EPYC, Intel Xeon).", "rev-vdW-DF2 relaxation with a molecule's height held in our DFT code, with the learned potential PET-MAD choosing the steps, 2 runs (139 atoms): 618 to 2,029 s each on 16 vCPUs (Intel Xeon).", "r²SCAN+rVV10 single point on a slab in our DFT code, with a search for lower electronic states, 2 runs (139 atoms): 2,359 to 3,103 s each on 32 vCPUs (Intel Xeon).", "optB88-vdW single point on a slab in our DFT code, with a search for lower electronic states, 2 runs (139 atoms): 246 to 310 s each on 32 vCPUs (AMD EPYC).", "RPBE single point on a slab in our DFT code, with a search for lower electronic states, 2 runs (139 atoms): 187 to 268 s each on 32 vCPUs (AMD EPYC).", "rev-vdW-DF2 force constants of an adsorbate by finite differences in our DFT code (139 atoms): 3,340 s on 16 vCPUs (Intel Xeon).", "rev-vdW-DF2 single point on a slab in our DFT code, with a search for lower electronic states (139 atoms): 461 s on 32 vCPUs (AMD EPYC)."]}